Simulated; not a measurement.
{"formula": "C16H8Fe3N2O9S2", "space_group": "P-1", "property": "Mössbauer parameters", "of": {"nucleus": "57Fe"}, "method": {"name": "r²SCAN+rVV10", "program": "dft", "known_error": "In our tests its isomer shifts missed 37 measured ones by 0.07 mm/s on average, and its splittings were typically a quarter off, but far more in FeSi, FeP and FeSe and where d orbitals are nearly degenerate."}, "notes": ["The parameters are for atoms at rest. Velocities are for the γ ray of 14.41 keV. The splitting has the sign of eQVzz, for the excited level's tabulated quadrupole moment Q of +160 mb (Stone, IAEA, INDC(NDS)-0833, 2021). A site's number counts its element's sites in the structure's order.", "The isomer shift is against α-iron, at room temperature, from the density at the nucleus by a straight line that is fitted to the measured shifts of 37 sites."], "caution": "The crystal's structure or ground state is in some doubt; see the notes after the results.", "structure": {"cell": {"a": 8.814, "b": 11.059, "c": 12.414, "alpha": 111.25, "beta": 109.23, "gamma": 97.48}, "sites": [["N", "2i", 0.0282, 0.2793, 0.007], ["N", "2i", 0.1583, 0.2444, 0.1679], ["H", "2i", 0.0102, 0.1012, 0.7595], ["H", "2i", 0.0405, 0.6803, 0.0469], ["H", "2i", 0.1431, 0.9137, 0.742], ["H", "2i", 0.203, 0.2532, 0.2571], ["H", "2i", 0.3089, 0.0283, 0.1419], ["H", "2i", 0.3227, 0.8089, 0.0679], ["H", "2i", 0.4586, 0.7612, 0.9907], ["H", "2i", 0.4985, 0.9337, 0.095], ["Fe", "2i", 0.0546, 0.4888, 0.2469], ["Fe", "2i", 0.2424, 0.7354, 0.4038], ["Fe", "2i", 0.4658, 0.6464, 0.3377], ["C", "2i", 0.0379, 0.7289, 0.3944], ["C", "2i", 0.042, 0.5886, 0.6809], ["C", "2i", 0.0731, 0.085, 0.842], ["C", "2i", 0.0735, 0.3271, 0.1333], ["C", "2i", 0.0853, 0.168, 0.9613], ["C", "2i", 0.1351, 0.5078, 0.8582], ["C", "2i", 0.1471, 0.9807, 0.8324], ["C", "2i", 0.1689, 0.1455, 0.066], ["C", "2i", 0.2323, 0.9595, 0.9389], ["C", "2i", 0.2441, 0.0419, 0.0586], ["C", "2i", 0.2974, 0.8869, 0.3919], ["C", "2i", 0.344, 0.8069, 0.5702], ["C", "2i", 0.3625, 0.2901, 0.5155], ["C", "2i", 0.4013, 0.8399, 0.0247], ["C", "2i", 0.4391, 0.234, 0.7022], ["C", "2i", 0.5174, 0.5018, 0.2571], ["O", "2i", 0.0873, 0.2564, 0.6009], ["O", "2i", 0.0969, 0.6366, 0.6292], ["O", "2i", 0.2556, 0.4977, 0.923], ["O", "2i", 0.2504, 0.2457, 0.419], ["O", "2i", 0.3028, 0.8561, 0.9167], ["O", "2i", 0.3361, 0.9841, 0.3816], ["O", "2i", 0.3774, 0.1537, 0.7244], ["O", "2i", 0.4127, 0.8516, 0.678], ["O", "2i", 0.4485, 0.5941, 0.7907], ["S", "2i", 0.21, 0.6228, 0.2009], ["S", "2i", 0.3048, 0.5454, 0.406]], "relaxed_in": "r²SCAN+rVV10", "starting_structure": "a measured one from the Crystallography Open Database"}, "values": {"sites": {"Fe1": {"isomer_shift_mm_per_s": -0.17, "quadrupole_splitting_mm_per_s": 0.81, "Vzz_1e21_V_per_m2": 4.88, "asymmetry": 0.04, "Vzz_axis": "at 73° to its shortest bond (to C)"}, "Fe2": {"isomer_shift_mm_per_s": -0.21, "quadrupole_splitting_mm_per_s": -0.55, "Vzz_1e21_V_per_m2": -3.04, "asymmetry": 0.75, "Vzz_axis": "towards a neighbouring C"}, "Fe3": {"isomer_shift_mm_per_s": -0.22, "quadrupole_splitting_mm_per_s": -0.4, "Vzz_1e21_V_per_m2": -2.31, "asymmetry": 0.49, "Vzz_axis": "at 36° to its shortest bond (to C)"}}, "mean_isomer_shift_mm_per_s": -0.2}, "ground_state": {"method": "r²SCAN+rVV10", "program": "dft", "energy_above_hull_meV_per_atom": 289, "magnetic_order": "none"}, "notes_on_the_results": {"notes": ["By Löwdin's projections, Fe1's d orbitals hold 6.85 electrons, and dxy + dx²−y² − (dxz + dyz)/2 − dz² is 0.00, with z along the axis of Vzz; Fe2's d orbitals hold 6.92 electrons, and dxy + dx²−y² − (dxz + dyz)/2 − dz² is −0.15, with z along the axis of Vzz; Fe3's d orbitals hold 6.88 electrons, and dxy + dx²−y² − (dxz + dyz)/2 − dz² is −0.05, with z along the axis of Vzz. These counts move charge from anions to cations, so they compare only between sites with like neighbours, and to about 0.03 electron. A positive imbalance makes Vzz more positive, but uneven p orbitals, which aren't counted, often outweigh it.", "The remaining notes are on the crystal's structure and ground state.", "Its volume ends 7% smaller than in the measured structure from which it began. The calculation leaves out thermal and zero-point expansion.", "In our tests on crystals of molecules, so narrow a gap in r²SCAN+rVV10 was typically 40 to 50% narrower than HSE06's."]}, "run_times": {"this_property": ["r²SCAN+rVV10 single point with electric field gradients (80 atoms, 45 k-points): 2.2 min on 16 vCPUs (Intel Xeon).", "r²SCAN+rVV10 single point (80 atoms, 45 k-points): 54 s on 16 vCPUs (AMD EPYC).", "Together these used 50 vCPU-minutes."]}}